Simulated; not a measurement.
{"formula": "Ba2RhPt3Ga4", "space_group": "P-4m2", "property": "Bader charges", "method": {"name": "r²SCAN, with Bader's analysis of the density", "program": "our DFT code", "known_error": "In our tests on over 100 crystals, our DFT code's and VASP's mean charges of an element differed by 0.01 e in the median, and by about 0.3 e at most, in perchlorates, where our DFT code's match a calculation with all the electrons."}, "notes": ["Sites are numbered by element in the order of the structure's list, and are given only where an element's atoms differ by 0.05 e or more.", "A Bader charge is not an oxidation state: in a salt it's usually smaller, and in an alloy it also counts how the atoms share the space.", "Our own script averages the atoms' charges, and gives any maximum of the density on a bond between two like atoms of a non-metal or metalloid to those atoms.", "Electrons between the atoms, as in an electride, count as an atom's unless the density has a maximum there.", "The values leave out spin–orbit coupling."], "structure": {"cell": {"a": 4.415, "c": 10.612}, "sites": [["Ba", "2g", 0, 0.5, 0.246], ["Rh", "1a", 0, 0, 0], ["Pt", "1b", 0.5, 0.5, 0], ["Pt", "2g", 0, 0.5, 0.626], ["Ga", "1c", 0.5, 0.5, 0.5], ["Ga", "1d", 0, 0, 0.5], ["Ga", "2g", 0, 0.5, 0.8819]], "relaxed_in": "r²SCAN", "starting_structure": "a calculated one from the Alexandria database"}, "values": {"mean_charges_e": {"Ba": 1.29, "Rh": -0.61, "Pt": -1.23, "Ga": 0.43}, "charges_of_unlike_sites_e": {"Pt1": -1.03, "Pt2": -1.33, "Ga1": 0.5, "Ga2": 0.51, "Ga3": 0.36}, "mean_basin_volumes_Å3": {"Ba": 23.8, "Rh": 20.9, "Pt": 25.9, "Ga": 15.2}}, "ground_state": {"method": "r²SCAN", "program": "our DFT code", "energy_above_hull_meV_per_atom": 40, "magnetic_order": "none"}, "run_times": {"this_property": ["Our DFT code, r²SCAN single point with Bader charges (10 atoms, 432 k-points): 53 s on 4 vCPUs (AMD EPYC)."]}}